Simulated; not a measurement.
{"fragment": "CNH2", "formula": "CH2N", "face": "Cu(111)", "about": "Part of a network of reactions for the thermal atomic layer deposition of Cu on itself. The slab was cut from the crystal at rev-vdW-DF2's lattice (a = 3.608 Å), and is 6.2 Å thick, with its lowest 50% of atoms held. In rev-vdW-DF2's tests of this slab with Cl, CO and an adatom, a finer k-mesh than the energies' moved an energy of adsorption by up to 0.02 eV (1.4%), a wider cell (where the site was the same) by 0.03 eV (2.2%), and more held layers by 0.04 eV (3.0%), where the percentages are of those energies' mean size.", "method": "Plane-wave PAW DFT. rev-vdW-DF2 made the structures and vibrations, from starts that learned potentials proposed, and r²SCAN+rVV10, optB88-vdW and RPBE are single points on those structures. optB88-vdW is close kin to rev-vdW-DF2, so their agreement shows little, and RPBE has no dispersion, so it binds large fragments too weakly. A star marks what is adsorbed. Each fragment is alone in its cell on a clean face, where a film that grows is crowded and rough. Energies are electronic, with no zero-point energy unless they say so. The slab is Cu64, with its lowest 32 atoms held, in a cell of 0.90 nm² by 22.5 Å, with a dipole correction. Its k-mesh is 2×2 shifted for structures and 4×4 shifted for energies, which are extrapolated from a Gaussian smearing of 0.2 eV. Each energy had a search for lower electronic states. rev-vdW-DF2's also tested for a magnet, and the other methods have spin only where it found one. Free molecules and solids were relaxed in rev-vdW-DF2 too, in cells and meshes of their own, and each method has one cutoff for them and the slab. Atoms count as bonded within 1.22 times the sum of their covalent radii plus 0.1 Å, and hollows of different stacking aren't told apart. Wavenumbers are with the slab held still, so by the reduced mass the stretch of a bond to one of its atoms is too low, by up to about half where that atom is much the lighter.", "search": "The learned potential PET-MAD relaxed 40 starts, which were made by docking it at random sites. It then tried 16 changes to the lowest. Another learned potential relaxed 96 more starts. DFT relaxed 2 of the proposed structures.", "known_errors": ["Against 9 binding energies of H, O and small molecules on Ru, Rh and Ir, derived from measurements, the mean absolute error was 0.33 eV (29% of the mean size) in rev-vdW-DF2, 0.49 (43%) in r²SCAN+rVV10, 0.33 (29%) in optB88-vdW and 0.29 (25%) in RPBE. In rev-vdW-DF2, all of them were too strong. RPBE's error is mostly that of NH₃ and two alkanes, which it binds too weakly or not at all. In rev-vdW-DF2, 7 differences between them of over 0.2 eV (0.61 on average) were 25% off, and 100% had the right sign. So rev-vdW-DF2 missed our pass mark (0.2 eV and 25%, with differences under 50% off and 85% right in sign). Trends between faces are barely tested. No measured case had a halogen, a precursor or a large ligand, or was on Mo or a compound.", "A random 75 early fragments were searched again, about three times as hard and from another seed. In rev-vdW-DF2 that found a state over 0.1 eV lower (3% of a mean formation energy) in 6 of them, by at most 0.8 eV. The larger ones among them had had about 50 to 65 starts on PET-MAD, where later ones have 112."], "formation_energy_eV": {"reaction": "CH4(g) + NH3(g) → CNH2* + 2.5 H2(g)", "rev-vdW-DF2": 2.37, "r²SCAN+rVV10": 2.45, "optB88-vdW": 2.38, "RPBE": 3.02, "range": "0.65 eV, 25% of their mean size (0.08 eV without RPBE)", "signs": "agree"}, "in_rev-vdW-DF2": {"bonded": "C to 3 Cu", "bonds_to_the_slab_Å": {"C1–Cu(s)": [1.91, 1.91, 2.08]}, "own_bonds_Å": {"C1–N2": 1.33, "N2–H3": 1.02, "N2–H4": 1.02}, "bader_charge_e": -0.26, "bader_charges_e": {"C1": 0.08, "N2": -1.13, "H3": 0.4, "H4": 0.4}, "work_function_eV": {"clean": 5.02, "with_it": 3.99}, "d_band_centre_of_the_bonded_atoms_when_clean_eV": -2.44, "largest_move_of_a_slab_atom_Å": 0.12, "wavenumbers_cm-1": "106 155 263 294 351 457 500 1088 1341 1573 3362 3461", "poses_and_their_eV_above_it_on_the_structures_mesh": [["C to 3 Cu", 0.0], ["C to 3 Cu", 0.04]], "structure_Å": "C1 0.00 0.00 1.31; N2 -0.09 0.05 2.63; H3 0.31 0.82 3.17; H4 -0.56 -0.68 3.17; Cu(s) 1.12 0.94 0.07; Cu(s) -0.25 -1.44 0.07; Cu(s) -1.46 0.84 0.08"}, "run_times": ["a search for a fragment's poses with the learned potential PET-MAD (68 atoms): 124 s on 16 vCPUs (Intel Xeon).", "relaxations with a learned potential, and not DFT (68 atoms): 7 s on one shared H100.", "rev-vdW-DF2 relaxation of a slab, 3 runs (64 to 68 atoms): 33 to 144 s each on 16 vCPUs (AMD EPYC, Intel Xeon).", "rev-vdW-DF2 single point on a slab, with a search for lower electronic states, 3 runs (64 to 68 atoms): 61 to 339 s each on 16 vCPUs (AMD EPYC, Intel Xeon).", "r²SCAN+rVV10 single point on a slab, with a search for lower electronic states, 2 runs (64 to 68 atoms): 156 to 395 s each on 16 vCPUs (AMD EPYC, Intel Xeon).", "optB88-vdW single point on a slab, with a search for lower electronic states, 2 runs (64 to 68 atoms): 51 to 173 s each on 16 vCPUs (AMD EPYC, Intel Xeon).", "RPBE single point on a slab, with a search for lower electronic states, 2 runs (64 to 68 atoms): 37 to 42 s each on 16 vCPUs (AMD EPYC).", "rev-vdW-DF2 force constants of an adsorbate by finite differences in the DFT code (68 atoms): 432 s on 16 vCPUs (AMD EPYC)."]}